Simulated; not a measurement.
{"formula": "BaGd2CuO5", "space_group": "Pnma", "property": "relaxed structure and ground state", "method": {"name": "r²SCAN+D4", "program": "dft", "in_general": "The crystal is relaxed with density functional theory in a plane-wave PAW code, using r²SCAN+D4, with spin. That is r²SCAN, a meta-GGA functional, with the D4 correction for dispersion forces. DFT starts from a learned potential's guess (PET-MAD or PET-OMat) where that lies near the starting structure, and from the starting structure too where the guess goes far. A few collinear magnetic orders are tried wherever a moment survives, and the relaxation keeps the starting symmetry unless such an order lowers it. All this is at 0 K, for perfectly ordered crystals, without zero-point energy, spin–orbit coupling or a Hubbard U. D4 adds an attraction between pairs of atoms, whose strength goes by their elements, their numbers of neighbours and their estimated charges, and a term for triples. For many elements the pairs' strength can change abruptly with the number of neighbours, which put steps of up to 40 meV per atom in the energies of their measured crystals as we scaled the cells. Such steps turned up with Be, Na, Mg, K, Ca, Cr, Mn, Fe, Co, Ni, Rb, Sr, Tc, Ru, Pd, In, Sn, Cs, Ba, Eu, Re, Os, Tl and Pb, though seldom with some of them. Smaller ones, of up to about 7 meV per atom, also turned up with some of the other elements, most often Mo and W."}, "notes": ["The dispersion term of r²SCAN+D4 can change abruptly with an atom's number of neighbours. As we scaled measured crystals' cells, this put steps of up to 10 meV per atom in the energies of some with Ba. We didn't check this crystal or its elements' references for such a step. One could make its cell and energy wrong."], "structure": {"cell": {"a": 12.253, "b": 5.709, "c": 7.213}, "sites": [["Ba", "4c", 0.0942, 0.25, 0.069], ["Gd", "4c", 0.2117, 0.25, 0.614], ["Gd", "4c", 0.4258, 0.25, 0.8956], ["Cu", "4c", 0.3394, 0.25, 0.2837], ["O", "4c", 0.4009, 0.25, 0.5778], ["O", "8d", 0.067, 0.5098, 0.6682], ["O", "8d", 0.2277, 0.0072, 0.3517]], "relaxed_in": "r²SCAN+D4", "starting_structure": "a calculated one from the Materials Project", "before_relaxation": {"space_group": "Pnma", "cell": {"a": 12.377, "b": 5.767, "c": 7.337}, "sites": [["Ba", "4c", 0.0938, 0.25, 0.0722], ["Gd", "4c", 0.2124, 0.25, 0.6149], ["Gd", "4c", 0.4259, 0.25, 0.8962], ["Cu", "4c", 0.339, 0.25, 0.2835], ["O", "4c", 0.4001, 0.25, 0.5825], ["O", "8d", 0.0673, 0.5079, 0.6662], ["O", "8d", 0.2276, 0.0059, 0.3545]]}}, "values": {"volume_Å3_per_atom": 14.01, "density_g_per_cm3": 7.84, "formation_energy_eV_per_atom": -2.957, "band_gap_eV": 1.54, "least_direct_gap_eV": 1.65, "magnetic_order": "antiferromagnetic", "net_spin_moment_μB_per_formula_unit": 0.0, "largest_atomic_spin_moment_μB": 6.86}, "notes_on_the_results": {"notes": ["Relaxed BaGd₂CuO₅: space group Pnma, 36 atoms in the primitive cell, 14.01 Å³ per atom, 7.84 g/cm³", "Neighbours: Ba has 11 O at 2.59 to 3.27 Å. Gd1 has 7 O at 2.33 to 2.38 Å. Gd2 has 7 O at 2.31 to 2.41 Å and 1 Cu at 2.99 Å. Cu has 5 O (2 at 1.97, 2 at 2.01 and 1 at 2.25 Å) and 2 Gd at 2.85 and 2.99 Å [CuO₅ square pyramid]. O1 has 1 Cu at 2.25 Å, 2 Gd at 2.31 and 2.33 Å and 3 Ba (1 at 2.59 and 2 at 2.86 Å). O2 and O3 have 1 Cu at 1.97 to 2.01 Å, 3 Gd at 2.33 to 2.41 Å and 2 Ba at 2.96 to 3.27 Å. The shortest Ba–Cu distance is 3.30 Å, Gd–Gd 3.32 Å, Ba–Gd 3.58 Å and Ba–Ba 3.80 Å.", "Formation energy: −2.957 eV per atom, from bcc Ba (space group Im-3m), ferromagnetic hcp Gd (space group P6_3/mmc), fcc Cu (space group Fm-3m) and O₂ molecules.", "Magnetism: antiferromagnetic, with no net moment. Cu spins are parallel out to 5.71 Å, and opposed in all of the Cu–Cu pairs at 5.78 Å and in all at 6.15 Å. Gd spins are opposed in all of the Gd1–Gd2 pairs at 3.32 Å and in none at 3.50 Å. The moments within atomic spheres, whose radii are about 0.4 of each atom's shortest bond and so grow with it, are Gd1 ±6.86, Gd2 ±6.85, Cu ±0.62, O2 ±0.09, O3 ±0.09 μB.", "This is the lowest state found from 60 collinear starts. On the structure relaxed from parallel spins, rougher runs with fewer k-points give the states these energies in meV per Gd or Cu atom, by the share of pairs that are opposed: this order (none of Cu–Cu at 5.09 Å, all at 5.78 Å and all of Gd1–Gd2 at 3.32 Å), −8.7; none of Cu–Cu at 5.09 Å, all at 5.78 Å and half of Gd1–Gd2 at 3.32 Å, −8.5; none of Cu–Cu at 5.09 Å, all at 5.78 Å and none of Gd1–Gd2 at 3.32 Å, −8.4; all of Cu–Cu at 5.09 Å, none at 5.78 Å and half of Gd1–Gd2 at 3.32 Å, −6.6; Cu opposed to Gd, −3.7; parallel, 0. With the full k-points, and relaxed only where that promised a gain, this state lies 8.7 meV per Gd or Cu atom below parallel spins. Relaxing this order promised next to no gain, so its structure is the one to which the parallel start relaxed. In the rougher runs, another order has nearly this one's energy, and a gap in r²SCAN+D4 that is about 0.6 eV narrower. The list leaves out further states, from −8.2 up.", "Band gap (r²SCAN+D4): 1.54 eV, indirect, from the zone-boundary point k = (0.5, 0, 0.5) to a point near k = (0.5, 0.42, 0). The least direct gap is 1.65 eV, at a point near k = (0.5, 0.37, 0). Here k is in the reciprocal axes of the conventional cell."]}, "run_times": {"this_calculation": ["The learned potential PET-OMat, first guess at the structure, which DFT may not use (36 atoms): 17 s on 4 vCPUs (AMD EPYC).", "r²SCAN+D4 single point (36 atoms, 16 k-points, spin-polarised): 3.1 min on 4 vCPUs (Intel Xeon).", "r²SCAN+D4 single point, 68 runs (spin-polarised): from 17 s (36 atoms, 24 k-points, light settings) to 2.2 min (72 atoms, 16 k-points, light settings) on 16 vCPUs, summing to 44 min.", "r²SCAN+D4 relaxation (36 atoms, 40 k-points, spin-polarised, 5 steps): 48 s on 16 vCPUs (Intel Xeon).", "r²SCAN+D4 single point with band energies, 3 runs (36 atoms, 96 k-points, spin-polarised): from 75 s (bands at 18 k-points) to 2.7 min (bands at 83 k-points) on 16 vCPUs (AMD EPYC), summing to 5.8 min.", "Together these used 14 vCPU-hours."]}}